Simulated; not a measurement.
{"formula": "C6H6LaNO8S", "space_group": "P-1", "property": "spin–orbit splittings at the band edges", "method": {"name": "r²SCAN with spin–orbit coupling", "program": "dft", "known_error": "In our tests on 11 semiconductors with no atom heavier than tellurium, r²SCAN's split-off energies were typically 5% under the measured ones (in Carrier and Wei, arXiv:cond-mat/0403409), while its gaps are usually too narrow, and its spin splittings have had only one test against measurement (Sakano et al., arXiv:1205.3005)."}, "notes": ["The bands, and so the gap, were made self-consistent with spin–orbit coupling, with no atom moved.", "The crystal has an inversion, which with time reversal keeps every level twofold, so no band's spins are split.", "Coordinates of k are in the reciprocal axes of the conventional cell.", "The remaining notes are on the crystal's structure and ground state.", "The gap in r²SCAN+rVV10 is typically 20 to 30% too narrow, by our tests."], "structure": {"cell": {"a": 6.614, "b": 7.316, "c": 10.339, "alpha": 77.37, "beta": 86.44, "gamma": 92}, "sites": [["N", "2i", 0.1981, 0.1272, 0.3551], ["H", "2i", 0.1404, 0.4641, 0.7765], ["H", "2i", 0.1849, 0.8475, 0.3489], ["H", "2i", 0.219, 0.4043, 0.3655], ["H", "2i", 0.3079, 0.611, 0.8008], ["H", "2i", 0.2909, 0.3229, 0.6104], ["H", "2i", 0.2717, 0.7444, 0.5875], ["La", "2i", 0.3281, 0.2336, 0.0147], ["C", "2i", 0.2141, 0.9438, 0.4125], ["C", "2i", 0.2326, 0.2631, 0.4229], ["C", "2i", 0.2707, 0.2148, 0.5549], ["C", "2i", 0.2595, 0.8919, 0.5435], ["C", "2i", 0.2834, 0.0269, 0.6181], ["C", "2i", 0.323, 0.9795, 0.7623], ["O", "2i", 0.0422, 0.7364, 0.0074], ["O", "2i", 0.1083, 0.6357, 0.2393], ["O", "2i", 0.1408, 0.174, 0.2343], ["O", "2i", 0.2818, 0.4802, 0.7963], ["O", "2i", 0.2622, 0.0923, 0.8289], ["O", "2i", 0.3331, 0.8731, 0.0931], ["O", "2i", 0.3384, 0.5601, 0.0672], ["O", "2i", 0.4189, 0.8339, 0.805], ["S", "2i", 0.1981, 0.701, 0.1037]], "relaxed_in": "r²SCAN+rVV10", "starting_structure": "a measured one from the Crystallography Open Database"}, "values": {"r²SCAN_gap_without_the_coupling_eV": 3.25, "r²SCAN_gap_with_the_coupling_eV": 3.25, "valence_top_at": "zone-boundary point k = (0.5, 0, 0)", "conduction_bottom_at": "zone-boundary point k = (0.5, 0, 0)", "valence_spin_splitting_meV": 0, "valence_spin_splitting_coefficient_α_eV_Å": 0, "conduction_spin_splitting_meV": 0, "conduction_spin_splitting_coefficient_α_eV_Å": 0}, "ground_state": {"method": "r²SCAN+rVV10", "program": "dft", "energy_above_hull_meV_per_atom": 206, "magnetic_order": "none"}, "notes_on_the_results": {"notes": ["Without the coupling, neither edge is a threefold level that lies clear of the other bands, so no split-off energy is given."]}, "run_times": {"this_property": ["r²SCAN single point, 2 runs (46 atoms): 9 s (24 k-points) and 19 s (80 k-points) on 16 vCPUs (AMD EPYC).", "r²SCAN single point with band energies, 2 runs (46 atoms, 24 k-points): 16 s (bands at 46 k-points) and 29 s (bands at 109 k-points) on 16 vCPUs (AMD EPYC).", "r²SCAN+SOC single point with band energies (46 atoms, 24 k-points, with a search for the band edges over many further k-points): 40 s on 16 vCPUs (AMD EPYC).", "Together these used 30 vCPU-minutes."]}}